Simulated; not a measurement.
{"series": "Ru(Me-amd)2* → Ru(CH3NC(CH3)NCH2)(Me-amd)* + H* (Me-amd is N,N'-dimethylacetamidinate, C4H9N2), on the clean faces of conductors", "what_changes": "the face", "about": "These values are gathered from the members' own records, and the series may have further members that aren't given here. A pair of members is compared in the methods that have both. The methods disagree on it if two put it in opposite orders, each by more than any stated margin, and it's otherwise too close to tell if one is within that margin. Signs are counted likewise. A percentage is null where the mean size is within the margin. Agreement between methods doesn't show that they're right.", "quantities": [{"quantity": "the reaction's energy, in eV", "methods_and_checks": ["Plane-wave PAW DFT. rev-vdW-DF2 made the structures and vibrations, from starts that learned potentials proposed, and r²SCAN+rVV10, optB88-vdW and RPBE are single points on those structures. optB88-vdW is close kin to rev-vdW-DF2, so their agreement shows little, and RPBE has no dispersion, so it binds large fragments too weakly. A star marks what is adsorbed. Each fragment is alone in its cell on a clean face, where a film that grows is crowded and rough. Energies are electronic, with no zero-point energy unless they say so. Against 9 binding energies of H, O and small molecules on Ru, Rh and Ir, derived from measurements, the mean absolute error was 0.33 eV (29% of the mean size) in rev-vdW-DF2, 0.49 (43%) in r²SCAN+rVV10, 0.33 (29%) in optB88-vdW and 0.29 (25%) in RPBE. In rev-vdW-DF2, all of them were too strong. RPBE's error is mostly that of NH₃ and two alkanes, which it binds too weakly or not at all. In rev-vdW-DF2, 7 differences between them of over 0.2 eV (0.61 on average) were 25% off, and 100% had the right sign. So rev-vdW-DF2 missed our pass mark (0.2 eV and 25%, with differences under 50% off and 85% right in sign). Trends between faces are barely tested. No measured case had a halogen, a precursor or a large ligand, or was on Mo or a compound. In all 26 whole reactions that were checked against tabulated enthalpies (of metal halides, carbonyls and RuO₄), all four methods put the way from the gaseous precursor to the film too far uphill, by a mean 1.6 to 1.9 eV a molecule (47% to 57% of the mean size). Their spread doesn't show this error, and how it's shared among the steps is unknown."], "members": [{"member": "CsCl-type RuSi(110)", "rev-vdW-DF2": 0.65, "r²SCAN+rVV10": 0.73, "optB88-vdW": 0.74, "RPBE": 0.59}, {"member": "Ru(0001)", "rev-vdW-DF2": -0.43, "r²SCAN+rVV10": -0.47, "optB88-vdW": -0.33, "RPBE": -0.28}, {"member": "Ru(10-11)", "rev-vdW-DF2": -0.36, "r²SCAN+rVV10": -0.44, "optB88-vdW": -0.24, "RPBE": -0.21}, {"member": "Ru(10-15)", "rev-vdW-DF2": -0.16, "r²SCAN+rVV10": -0.34, "optB88-vdW": -0.14, "RPBE": -0.22}, {"member": "RuAl(100)", "rev-vdW-DF2": -0.07, "r²SCAN+rVV10": 0.15, "optB88-vdW": -0.17, "RPBE": -0.06}, {"member": "RuAl(110)", "rev-vdW-DF2": -0.29, "r²SCAN+rVV10": -0.41, "optB88-vdW": -0.2, "RPBE": -0.19}], "agreement": {"margin": 0.05, "all methods but RPBE": {"on_each_member's_sign": {"agree": 5, "disagree": 1}, "on_each_pair's_order": {"agree": 11, "disagree": 0, "too_close_to_tell": 4}}, "all methods": {"on_each_member's_sign": {"agree": 5, "disagree": 1}, "on_each_pair's_order": {"agree": 9, "disagree": 0, "too_close_to_tell": 6}}, "r²SCAN+rVV10 against rev-vdW-DF2": {"on_each_member's_sign": {"agree": 5, "disagree": 1}, "on_each_pair's_order": {"agree": 13, "disagree": 0, "too_close_to_tell": 2}, "mean_difference": -0.02, "mean_absolute_difference_as_percent_of_the_mean_size": 36.7, "mean_absolute_difference_in_changes_between_members_as_percent_of_their_mean_size": 41.2}, "optB88-vdW against rev-vdW-DF2": {"on_each_member's_sign": {"agree": 6, "disagree": 0}, "on_each_pair's_order": {"agree": 12, "disagree": 0, "too_close_to_tell": 3}, "mean_difference": 0.0533, "mean_absolute_difference_as_percent_of_the_mean_size": 26.5, "mean_absolute_difference_in_changes_between_members_as_percent_of_their_mean_size": 20.9}, "RPBE against rev-vdW-DF2": {"on_each_member's_sign": {"agree": 6, "disagree": 0}, "on_each_pair's_order": {"agree": 12, "disagree": 0, "too_close_to_tell": 3}, "mean_difference": 0.0483, "mean_absolute_difference_as_percent_of_the_mean_size": 27.0, "mean_absolute_difference_in_changes_between_members_as_percent_of_their_mean_size": 27.7}}}, {"quantity": "the barrier, as the rise from the reactants to the highest of them, the top and the products, in eV", "methods_and_checks": ["Plane-wave PAW DFT. rev-vdW-DF2 made the structures and vibrations, from starts that learned potentials proposed, and r²SCAN+rVV10, optB88-vdW and RPBE are single points on those structures. optB88-vdW is close kin to rev-vdW-DF2, so their agreement shows little, and RPBE has no dispersion, so it binds large fragments too weakly. A star marks what is adsorbed. Each fragment is alone in its cell on a clean face, where a film that grows is crowded and rough. Energies are electronic, with no zero-point energy unless they say so. Against 15 barriers of small molecules on Ru, Rh, Ir and NiAl, derived from measurements (three are those of functionals that match molecular beams, one of them RPBE), the mean absolute error was 0.41 eV (46% of the mean size) in rev-vdW-DF2, 0.50 (55%) in r²SCAN+rVV10, 0.35 (39%) in optB88-vdW and 0.16 (18%) in RPBE. On average rev-vdW-DF2 put the 7 from the gas 0.56 eV (77%) too low, the 5 splittings on the surface 0.29 eV (31%) too low and the 3 recombinations 0.28 eV (22%) too high. In rev-vdW-DF2, 29 differences between them of over 0.2 eV (0.87 on average) were 58% off, and 86% had the right sign. So rev-vdW-DF2 missed our pass mark (0.2 eV and 25%, with differences under 50% off and 85% right in sign). RPBE met it. Trends between faces are barely tested. No measured case had a halogen, a precursor or a large ligand, or was on Mo or a silicide. In all 26 whole reactions that were checked against tabulated enthalpies (of metal halides, carbonyls and RuO₄), all four methods put the way from the gaseous precursor to the film too far uphill, by a mean 1.6 to 1.9 eV a molecule (47% to 57% of the mean size). Their spread doesn't show this error, and how it's shared among the steps is unknown."], "members": [{"member": "CsCl-type RuSi(110)", "rev-vdW-DF2": 1.35, "r²SCAN+rVV10": 1.46, "optB88-vdW": 1.46, "RPBE": 1.27}, {"member": "Ru(0001)", "rev-vdW-DF2": 0.44, "r²SCAN+rVV10": 0.45, "optB88-vdW": 0.53, "RPBE": 0.57}, {"member": "Ru(10-11)", "rev-vdW-DF2": 0.68, "r²SCAN+rVV10": 0.68, "optB88-vdW": 0.75, "RPBE": 0.77}, {"member": "Ru(10-15)", "rev-vdW-DF2": 0.77, "r²SCAN+rVV10": 0.62, "optB88-vdW": 0.91, "RPBE": 0.93}, {"member": "RuAl(100)", "rev-vdW-DF2": 1.47, "r²SCAN+rVV10": 1.79, "optB88-vdW": 1.37, "RPBE": 1.61}, {"member": "RuAl(110)", "rev-vdW-DF2": 0.61, "r²SCAN+rVV10": 0.55, "optB88-vdW": 0.7, "RPBE": 0.69}], "agreement": {"margin": 0.05, "all methods but RPBE": {"on_each_member's_sign": {"agree": 6, "disagree": 0}, "on_each_pair's_order": {"agree": 12, "disagree": 2, "too_close_to_tell": 1}}, "all methods": {"on_each_member's_sign": {"agree": 6, "disagree": 0}, "on_each_pair's_order": {"agree": 12, "disagree": 2, "too_close_to_tell": 1}}, "r²SCAN+rVV10 against rev-vdW-DF2": {"on_each_member's_sign": {"agree": 6, "disagree": 0}, "on_each_pair's_order": {"agree": 14, "disagree": 1}, "mean_difference": 0.0383, "mean_absolute_difference_as_percent_of_the_mean_size": 12.2, "mean_absolute_difference_in_changes_between_members_as_percent_of_their_mean_size": 38.5}, "optB88-vdW against rev-vdW-DF2": {"on_each_member's_sign": {"agree": 6, "disagree": 0}, "on_each_pair's_order": {"agree": 13, "disagree": 1, "too_close_to_tell": 1}, "mean_difference": 0.0667, "mean_absolute_difference_as_percent_of_the_mean_size": 11.3, "mean_absolute_difference_in_changes_between_members_as_percent_of_their_mean_size": 17.7}, "RPBE against rev-vdW-DF2": {"on_each_member's_sign": {"agree": 6, "disagree": 0}, "on_each_pair's_order": {"agree": 15, "disagree": 0}, "mean_difference": 0.0867, "mean_absolute_difference_as_percent_of_the_mean_size": 12.8, "mean_absolute_difference_in_changes_between_members_as_percent_of_their_mean_size": 19.0}}}]}